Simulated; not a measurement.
{"formula": "Cs3VO(CO3)(O2)2", "space_group": "Cm", "property": "Seebeck coefficient against doping and temperature", "of": {"carriers": "electrons"}, "method": {"name": "Boltzmann equation at a constant relaxation time, on r²SCAN's bands with spin–orbit coupling", "program": "The DFT code and BoltzTraP2 26.3.1", "known_error": "In our only tests with gaps over 1 eV in r²SCAN, on three oxides and TiCoSb, whose gaps reach 2.2 eV, it fell short of all 14 measured coefficients, typically by a third."}, "notes": ["BoltzTraP2 interpolated the bands from 48 k-points that symmetry leaves distinct, and misses further points near the edges by about 1 meV.", "Each mass is that of one parabolic band with as many electrons and the same conductivity or Seebeck coefficient.", "The values without an axis are for grains of all orientations side by side. In so low a symmetry the axes are the conductivity's principal ones, which are found anew at each doping and temperature.", "While one sign of carrier conducts, the coefficient depends on how the relaxation time changes with energy, and not on its length. The second set of values has scattering in proportion to the density of states, which in doped crystals missed measurements by more, nearly always falling short, and sometimes had the wrong sign.", "The highest power factor is sought among the dopings of 10¹⁷ to 10²¹ per cm³ that give the coefficient the carriers' own sign, and leave the Fermi level within 0.5 eV of the gap.", "Doping only moves the Fermi level in the static crystal's bands, which is crude at 10²¹ per cm³. Phonon drag and polarons are left out, and whether the crystal can be so doped or so heated isn't calculated.", "The remaining notes are on the crystal's structure and ground state.", "In a chromate or an alkali metal's vanadate, the gap in r²SCAN can be too wide, as four were by 15 to 23% in our tests."], "caution": "Some of these results are doubtful; see the notes after them.", "structure": {"cell": {"a": 9.45, "b": 10.113, "c": 6.18, "beta": 123.3}, "sites": [["Cs", "2a", 0, 0, 0], ["Cs", "4b", 0.0321, 0.2808, 0.5468], ["V", "2a", 0.4038, 0, 0.9144], ["C", "2a", 0.7264, 0, 0.2418], ["O", "2a", 0.3001, 0, 0.6001], ["O", "2a", 0.634, 0, 0.3353], ["O", "2a", 0.6404, 0, 0.9857], ["O", "2a", 0.8855, 0, 0.3765], ["O", "4b", 0.2978, 0.127, -0.003], ["O", "4b", 0.4258, 0.1896, 0.9728]], "relaxed_in": "r²SCAN", "starting_structure": "a measured one from the Crystallography Open Database"}, "values": {"net_doping_per_cm3": [1e+18, 1e+19, 1e+20, 1e+21], "seebeck_coefficient_microvolt_per_K": {"300 K": [-696, -498, -301, -113], "600 K": [-746, -548, -349, -146], "900 K": [-763, -565, -366, -160]}, "seebeck_coefficient_with_scattering_by_density_of_states_microvolt_per_K": {"300 K": [-631, -433, -237, -53], "600 K": [-708, -510, -311, -111], "900 K": [-738, -539, -340, -136]}, "seebeck_coefficient_by_axis_microvolt_per_K": {"best conducting": {"300 K": [-702, -504, -307, -121], "600 K": [-751, -553, -354, -151], "900 K": [-766, -567, -368, -162]}, "second": {"300 K": [-694, -496, -299, -111], "600 K": [-745, -547, -348, -144], "900 K": [-762, -564, -364, -159]}, "third": {"300 K": [-688, -490, -293, -102], "600 K": [-739, -541, -342, -138], "900 K": [-760, -561, -362, -157]}}, "conductivity_over_relaxation_time_1e18_per_ohm_m_s": {"300 K": [0.0029, 0.029, 0.28, 2.0], "600 K": [0.0013, 0.013, 0.13, 1.1], "900 K": [0.00085, 0.0085, 0.083, 0.71]}, "conductivity_over_relaxation_time_by_axis_1e18_per_ohm_m_s": {"best conducting": {"300 K": [0.0037, 0.037, 0.36, 2.7], "600 K": [0.0018, 0.018, 0.18, 1.5], "900 K": [0.0012, 0.012, 0.11, 0.99]}, "second": {"300 K": [0.0027, 0.027, 0.26, 1.9], "600 K": [0.0012, 0.012, 0.12, 0.99], "900 K": [0.00078, 0.0077, 0.076, 0.65]}, "third": {"300 K": [0.0022, 0.022, 0.21, 1.5], "600 K": [0.00098, 0.0098, 0.096, 0.77], "900 K": [0.0006, 0.006, 0.059, 0.5]}}, "fermi_level_above_the_conduction_band_bottom_eV": {"300 K": [-0.16, -0.1, -0.04, 0.04], "600 K": [-0.38, -0.26, -0.14, -0.01], "900 K": [-0.61, -0.43, -0.25, -0.06]}, "conductivity_mass_in_electron_masses": {"300 K": [9.8, 9.8, 10, 14], "600 K": [21, 21, 21, 26], "900 K": [33, 33, 34, 40]}, "seebeck_mass_in_electron_masses": {"300 K": [4.8, 4.8, 4.8, 4.2], "600 K": [3.5, 3.5, 3.5, 2.9], "900 K": [2.7, 2.7, 2.6, 2.2]}, "highest_power_factor_over_relaxation_time_1e10_W_per_m_K2_s": {"300 K": 3.4, "600 K": 2.6, "900 K": 2.0}, "doping_at_that_power_factor_per_cm3": {"300 K": 4e+20, "600 K": 5e+20, "900 K": 6e+20}, "seebeck_coefficient_at_that_power_factor_microvolt_per_K": {"300 K": -187, "600 K": -201, "900 K": -203}, "gap_of_these_bands_eV": 2.64}, "ground_state": {"method": "r²SCAN", "program": "dft", "energy_above_hull_meV_per_atom": 48, "magnetic_order": "none"}, "notes_on_the_results": {"notes": ["The electrons are so heavy that they may hop rather than move in bands, which the calculation assumes.", "The bands have a gap of 2.64 eV, against a gap of 2.64 eV without spin–orbit coupling.", "Within 0.3 eV of their bottom, the conduction bands have minima at the zone-boundary point k = (1, 0, −0.5) (one valley). Here k is in the reciprocal axes of the conventional cell. Valleys with a barrier of under 15 meV between them count as one."]}, "run_times": {"this_property": ["r²SCAN+SOC single point with band energies, 2 runs (13 atoms, 36 k-points): 21 s (bands at 40 k-points) and 22 s (bands at 48 k-points) on 16 vCPUs (AMD EPYC).", "BoltzTraP2, band interpolation and Boltzmann transport (13 atoms, 10 bands, 48 irreducible k-points): 4 s on 4 vCPUs (Intel Xeon).", "BoltzTraP2, band interpolation and search for valleys (13 atoms, 10 bands, 48 irreducible k-points): 2 s on 4 vCPUs (Intel Xeon).", "Together these used 12 vCPU-minutes."]}}